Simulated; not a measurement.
{"formula": "SrIr2", "space_group": "Fd-3m", "property": "surface energy and work function", "of": {"face": "(1 0 0)", "terminations": ["2 Ir, with Sr at 0.96 Å beneath it as cut", "Sr, with 2 Ir at 0.96 Å beneath it as cut"]}, "method": {"name": "r²SCAN on a slab", "program": "dft", "known_error": "In our r²SCAN tests on four faces of Fe and Ni, work functions were 0.25 to 1.0 eV too low, and Fe's mean surface energy matched measurement; other magnets' are untested."}, "notes": ["Those differ slightly, which adds to the error of any difference between the runs, and can by itself fail a check.", "The slab was started in the crystal's magnetic order, and no other was tried at the face.", "The surface stress is rough: in our test on one face of a metal, it went from 0.8 to 1.9 N/m with the mesh and the thickness.", "The cut breaks 33.7 Sr–Ir (3.19 Å), 13.5 Ir–Ir (2.72 Å) and 6.7 Sr–Sr (3.33 Å) bonds per nm², for the two new faces together.", "The slab's two sides differ, so its energy and stress are their means, and any pair of numbers is in the order of the terminations.", "The slab is bare and stoichiometric. A learned potential (PET-OMat) chose its cut and starting positions, from which r²SCAN relaxed it, with its middle held. A reconstruction may have been missed, and no other thickness was tried.", "The values leave out spin–orbit coupling.", "The remaining notes are on the crystal's structure and ground state.", "A real form can lie above another if it is made at high pressure or temperature. DFT can also misrank two forms, as r²SCAN puts rutile above anatase, and hcp Co above bcc."], "caution": "The crystal's structure or ground state is in some doubt; see the notes after the results.", "structure": {"origin_choice": 2, "cell": {"a": 7.7}, "sites": [["Sr", "8a", 0.125, 0.125, 0.125], ["Ir", "16d", 0.5, 0.5, 0.5]], "relaxed_in": "r²SCAN", "starting_structure": "a calculated one from the Materials Project", "slab": {"atoms": 18, "thickness_A": 11.6, "surface_cell": {"a": 5.44, "b": 5.44, "gamma": 90.0}}}, "values": {"mean_surface_energy_J_per_m2": 1.59, "work_function_eV": [4.12, 2.44], "mean_tensile_surface_stress_averaged_over_directions_N_per_m": 1.5, "outer_atoms_move_out_from_slab_middle_A": [{"Ir": -0.34}, {"Sr": 0.15}]}, "ground_state": {"method": "r²SCAN", "program": "dft", "energy_above_hull_meV_per_atom": 52, "magnetic_order": "ferromagnetic"}, "notes_on_the_results": {"notes": ["Another cut of this face gives 1.42 J/m².", "The remaining notes are on the crystal's structure and ground state.", "The crystal lies 52 meV per atom above another structure of this formula, one from our own calculations in space group P4_132.", "DFT often gives a metal weak moments that the real one lacks, so this one's may not be real.", "Spin–orbit coupling takes the ground state's density of states at the Fermi level from 0.63 to 0.91 per eV per atom. So large a change may come from a sharp peak, and is then unreliable.", "Spin–orbit coupling takes the ground state's largest spin moment from 0.26 to 0.15 μB."]}, "run_times": {"this_property": ["The learned potential PET-OMat, first guess at the structure, which DFT may not use (6 atoms): 7 s on 4 vCPUs (AMD EPYC).", "The learned potential PET-OMat, screening and relaxations of candidate slabs, 3 runs (at most 96 atoms): from 45 s (1 face) to 3.0 min (7 faces) on 16 vCPUs (AMD EPYC), summing to 5.1 min.", "r²SCAN relaxation in a fixed cell, 6 runs (spin-polarised, cell with vacuum): from 56 s (18 atoms, 49 k-points, 4 steps) to 13 min (30 atoms, 28 k-points, 6 steps) on 16 vCPUs (AMD EPYC), summing to 23 min.", "r²SCAN single point, 2 runs (spin-polarised, cell with vacuum): 2.6 min (18 atoms, 100 k-points) and 6.5 min (36 atoms, 50 k-points) on 16 vCPUs (AMD EPYC).", "r²SCAN single point, 3 runs (6 atoms, spin-polarised): from 72 s (1,500 k-points) to 2.1 min (1,680 k-points) on 4 vCPUs (AMD EPYC), summing to 4.8 min.", "r²SCAN single point, 7 runs (spin-polarised): from 59 s (18 atoms, 100 k-points, cell with vacuum) to 7.7 min (30 atoms, 60 k-points, cell with vacuum) on 16 vCPUs (AMD EPYC), summing to 24 min.", "r²SCAN relaxation in a fixed cell (60 atoms, 16 k-points, spin-polarised, cell with vacuum, 10 steps): 3.8 h on 16 vCPUs (AMD EPYC).", "Together these used 77 vCPU-hours.", "These runs were for 6 cuts of its faces together."]}}